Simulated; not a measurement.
{"formula": "Bi5O7(NO3)", "space_group": "P2_1/c", "property": "doping limits", "method": {"name": "r²SCAN supercells of the charged native defects, at one k-point, corrected for their size, and set against HSE06's band edges", "program": "VASP 6.6.1, with our DFT code for the band edges and the permittivity, and pydefect 0.10.1 for the correction", "known_error": "Where two crystals' limits differed by 0.75 eV or more, the one with the lower value had reached the higher measured carrier density in 26 of 26 p-type pairs, mostly against three oxides, and 36 of 47 n-type ones, and in wide gaps the limits can be too hopeful by 0.7 eV or more."}, "notes": ["A limit is the Fermi level at which the first of these native defects costs nothing, and says nothing of whether a dopant dissolves or is shallow."], "structure": {"cell": {"a": 8.644, "b": 23.362, "c": 5.559, "beta": 108.34}, "sites": [["Bi", "4e", 0.0013, 0.2014, 0.1984], ["Bi", "4e", 0.3018, 0.5613, 0.4132], ["Bi", "4e", 0.3476, 0.6879, 0.905], ["Bi", "4e", 0.3478, 0.189, 0.8778], ["Bi", "4e", 0.3622, 0.0615, 0.4013], ["N", "4e", 0.0035, 0.0741, 0.6867], ["O", "4e", 0.0692, 0.6105, 0.9789], ["O", "4e", 0.0685, 0.5302, 0.7821], ["O", "4e", 0.145, 0.7453, 0.6602], ["O", "4e", 0.1496, 0.083, 0.8171], ["O", "4e", 0.1596, 0.234, 0.6006], ["O", "4e", 0.2525, 0.641, 0.529], ["O", "4e", 0.3986, 0.1455, 0.5705], ["O", "4e", 0.4579, 0.5291, 0.7729], ["O", "4e", 0.4805, 0.7427, 0.7164], ["O", "4e", 0.4877, 0.5968, 0.2937]], "relaxed_in": "r²SCAN", "starting_structure": "a measured one from the Crystallography Open Database"}, "values": {"host_band_gap_eV": 3.91, "p_type_limit_above_valence_band_eV": null, "n_type_limit_below_conduction_band_eV": null, "growth_for_these_limits": "the one that needs the least gas"}, "ground_state": {"method": "r²SCAN", "program": "our DFT code", "energy_above_hull_meV_per_atom": 0, "magnetic_order": "none"}, "notes_on_the_results": {"notes": ["The limits are from vacancies of Bi, N and O; the vacancy of a whole NO₃ ion; interstitial Bi, N and O; the antisites O on Bi, O on N, Bi on O and N on O. Of the sites of Bi and O, only three each were calculated. Net charges are in brackets, with any spin. With its electrons paired, each is taken at its usual charges, or, if it has none, at growing charges of both signs, up to one that is too great for it, and beyond 4 only as far as its ions' full charges lead. Unpaired electrons are tried where one of those states has a level for them. A listed state needn't be the defect's stable one anywhere in the gap, and at a high charge may include carriers that the host traps beside it. No molecular ion was calculated as an interstitial. The supercell has 128 atoms, and its images lie 8.7 Å apart. There, at one mean-value k-point, away from Γ, VASP relaxed 125 defect structures with PBEsol, and then, with r²SCAN, each defect's best at each charge that it held. A relaxation stops, often at its first step in the second functional, once it is predicted to gain under 4 meV more in the first or 8 meV in the second, and that gain is counted. One that runs out of steps may have up to 50 meV left. The size correction (after Kumagai and Oba) uses a static permittivity of 18 to 24 by axis.", "Aligned by the mean electrostatic potential, HSE06's valence-band top lies 0.49 eV below r²SCAN's, and its conduction-band bottom 0.41 eV above r²SCAN's, whose gap is 3.01 eV with the supercell's settings. These values leave out spin–orbit coupling, which narrows the ground state's gap by 0.06 eV. HSE06 can make a gap this wide too narrow, and both limits too hopeful. In our tests the limits were up to 0.7 eV too hopeful in main-group oxides and nitrides, and the gaps fell shortest in salts, while those of titanates and a tantalate were about right. The chemical potentials are bounded by the crystal's competing phases, calculated in our DFT code with r²SCAN at 0 K, and by N₂ and O₂ at 1000 K and 1 bar, with free energies from CODATA and the NIST-JANAF tables. Any lower form of its own formula is ignored.", "p-type limit: not settled, since the atoms didn't settle around one form of the O vacancy (2+), which might pin first. The structures that did settle put it at 1.03 eV or more, counted from the valence-band top into the gap. With the Fermi level at that value, the NO₃ vacancy (+) costs nothing. This is with chemical potentials, counted from the elements at 0 K, of −2.70 eV for Bi, −1.03 eV for N and −0.34 eV for O, in equilibrium with N₂ gas at 1000 K and 1 bar and solid Bi₂O₃ from the Materials Project. By these energies the crystal can't form from N₂ and O₂ at 1000 K and 1 bar (−1.03 eV for N and −1.10 eV for O), so the growth that needs the least of those gases is taken, whether or not it is the best. For p-type doping it is usually the worst.", "In that growth, with the Fermi level at the valence-band top, the formation energies, in the order in which the donors would pin it, are −1.03 eV for the NO₃ vacancy (+), −1.62 eV for the O vacancy (2+), −2.77 eV for interstitial Bi (5+), −2.67 eV for interstitial N (5+), −0.89 eV for interstitial Bi (3+), 1.03 eV for O on Bi (2+, spin 1/2), 3.20 eV for N on O (3+), 3.17 eV for Bi on O (2+, spin 1/2), 2.20 eV for O on N (+), 2.26 eV for O on Bi (+), 3.41 eV for N on O (+) and 4.61 eV for Bi on O (+). For a lower form of O on Bi (+), O on Bi (3+), a lower form of O on N (+), O on N (3+), a lower form of Bi on O (+), Bi on O (3+) and Bi on O (5+) there is only a rough estimate from PBEsol, by which each would pin the Fermi level later. Around the NO₃ vacancy (+), its 7 nearest Bi (at first 3.52 to 4.22 Å away) move about 0.05 Å outwards, and its nearest N (at first 4.27 Å away) moves by under 0.05 Å on average, counted from where the ion's middle was.", "n-type limit: not settled, since the atoms didn't settle around the N vacancy (5−), interstitial O (2−), one form of O on Bi (3−), O on N (3−) and O on N (5−) and the whole cell rearranged around O on Bi (5−), which might pin first. The structures that did settle put it at 1.36 eV or more, counted from the conduction-band bottom into the gap. With the Fermi level at that value, the Bi vacancy (3−) costs nothing. This is in the same growth.", "In that growth, with the Fermi level at the conduction-band bottom, the formation energies, in the order in which the acceptors would pin it, are −4.07 eV for the Bi vacancy (3−), −2.66 eV for O on Bi (3−), −1.64 eV for the Bi vacancy (2−, spin 1/2), −0.35 eV for O on Bi (2−, spin 1/2), 0.30 eV for O on N (−, spin 1), 0.59 eV for O on Bi (−), 1.47 eV for N on O (−) and 4.34 eV for Bi on O (−). For Bi on O (3−) there is only a rough estimate from PBEsol, by which it would pin the Fermi level later. Around the Bi vacancy (3−), its 3 nearest O (at first 2.06 to 2.16 Å away) move by 0.2 to 0.5 Å outwards.", "Interstitial Bi (4+), interstitial N (4+), N on O (5+), N on O (2+) and N on O (4+) are left out, since each doesn't hold that charge here, and takes electrons from the valence band or from distant atoms. O on N (7−), O on N (6−), N on O (3−) and N on O (2−) are left out, since each doesn't hold that charge here, and gives electrons to the conduction band or to distant atoms. Whether a defect holds a charge was tested only in PBEsol or r²SCAN, so a state that is left out might be held with the Fermi level between r²SCAN's band edge and HSE06's. One of the runs for O on N (−, spin 1) gave no usable energy, so a cheaper form may have been missed.", "The remaining notes are on the crystal's structure and ground state.", "Without spin–orbit coupling, a wide gap in r²SCAN of an oxide of Bi is typically within about 10% of the measured edge of absorption."]}, "run_times": {"this_property": ["Our DFT code, r²SCAN single point, 2 runs (64 atoms): 11 s (12 k-points) and 36 s (40 k-points) on 16 vCPUs (AMD EPYC).", "Our DFT code, HSE06 single point with band energies (64 atoms, 6 k-points, bands at 1 k-point): 5.1 min on 32 vCPUs (AMD EPYC).", "Our DFT code, r²SCAN single point with band energies (64 atoms, 20 k-points, bands at 4 k-points): 26 s on 16 vCPUs (AMD EPYC).", "Our DFT code, r²SCAN DFPT Γ-point phonons, permittivity and Born charges with their ground state (64 atoms, 12 k-points, further k-points of its own for the field's response): 8.8 min on 16 vCPUs (AMD EPYC).", "Our DFT code, r²SCAN DFPT Γ-point phonons with their ground state (64 atoms, 40 k-points): 58 min on 16 vCPUs (AMD EPYC).", "pydefect, finite-size charge corrections, 153 runs: 2 to 5 s each on 4 vCPUs, summing to 6.9 min.", "Our DFT code, r²SCAN DFPT permittivity and Born charges with their ground state (64 atoms, 12 k-points, further k-points of its own for the field's response): 2.0 min on 16 vCPUs (AMD EPYC).", "Our DFT code, RPA@r²SCAN dielectric matrix at one q-point with its ground state (64 atoms, 2 k-points, 4,445 empty bands, 100 eV screening cutoff): 15 min on 16 vCPUs (AMD EPYC).", "Our DFT code, DD-RSH-CAM single point (64 atoms, 6 k-points): 4.7 min on 32 vCPUs (Intel Xeon).", "Our DFT code, DD-RSH-CAM's screened stand-in single point with band energies (64 atoms, 6 k-points, bands at 1 k-point): 4.9 min on 32 vCPUs (AMD EPYC).", "Its runs, timed or not, include those on the perfect crystal, and any on an element, but not those behind its hull of competing phases."]}}